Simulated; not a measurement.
{"formula": "Cu3TiO4", "space_group": "P2/m", "property": "dielectric response", "method": {"name": "r²SCAN+U (U = 1.4 eV on Ti) finite displacements for the vibrations and the Born charges, by forces and Berry phases, and HSE06 perturbation theory for the electronic permittivity, at 0 K, in its magnetic order and averaged over that order's domains", "program": "dft", "known_error": "In our tests of this method on magnetic insulators in which HSE06 gave a value, most of them with a U, the electronic permittivity was typically 5% from the measured one (12 crystals, whose mean errors reached 10%), and the static one typically 7% (15, many measured at room temperature, whose mean errors reached 21%)."}, "notes": ["The indices and the reflectance, at normal incidence, hold well below the gap and above the vibrations, and the polarisability is by Clausius and Mossotti's relation. A single permittivity is a mean over directions, and the single index and the reflectance follow from the mean electronic permittivity. The principal indices are listed lowest first, and the birefringence is their spread.", "Tensors have x along a and y in the plane of a and b, and a Born tensor is that of the atom at its site's listed position, with a row for each direction of the field. An element's sites are numbered in the structure's order.", "The listed frequencies are harmonic, at Γ and transverse, with each degenerate set given once. Stability away from Γ wasn't calculated.", "The remaining notes are on the crystal's structure and ground state.", "r²SCAN binds monovalent Cu in oxides too weakly against divalent Cu and the metal, by about 0.1 eV for each Cu atom in our test against measurement. So it makes Cu₂O unstable against CuO and Cu, though the real one is stable.", "r²SCAN+U can choose the wrong magnetic order, or give one to a crystal that really has none."], "caution": "Some of these results are doubtful; see the notes after them.", "structure": {"cell": {"a": 5.469, "b": 2.961, "c": 5.986, "beta": 108.76}, "sites": [["Cu", "1a", 0, 0, 0], ["Cu", "1e", 0.5, 0.5, 0], ["Cu", "1f", 0, 0.5, 0.5], ["Ti", "1g", 0.5, 0, 0.5], ["O", "2m", 0.1144, 0, 0.3295], ["O", "2n", 0.449, 0.5, 0.69]], "relaxed_in": "r²SCAN+U (U = 1.4 eV on Ti)", "starting_structure": "a calculated one from the Alexandria database"}, "values": {"static_permittivity": 24.9, "electronic_permittivity": 5.94, "ionic_permittivity": 19.0, "refractive_index": 2.44, "principal_refractive_indices": [2.298, 2.422, 2.584], "birefringence": 0.286, "reflectance_below_the_gap": 0.175, "electronic_polarisability_Å3_per_formula_unit": 13.6, "static_permittivity_tensor": [[24.1, 0, 3.86], [0, 42.0, 0], [3.86, 0, 8.71]], "electronic_permittivity_tensor": [[5.86, 0, -0.07], [0, 6.68, 0], [-0.07, 0, 5.29]], "born_charges_e": [{"site": "Cu1", "mean": 0.73, "tensor": [[0.46, 0, 0.22], [0, 0.51, 0], [0.02, 0, 1.21]]}, {"site": "Cu2", "mean": 0.73, "tensor": [[0.56, 0, 0.09], [0, 0.59, 0], [-0.08, 0, 1.04]]}, {"site": "Cu3", "mean": 2.01, "tensor": [[2.17, 0, -0.43], [0, 2.68, 0], [-0.31, 0, 1.18]]}, {"site": "Ti", "mean": 6.06, "tensor": [[5.89, 0, 1.06], [0, 7.85, 0], [0.05, 0, 4.44]]}, {"site": "O1", "mean": -2.1, "tensor": [[-2.77, 0, -0.57], [0, -1.88, 0], [-0.37, 0, -1.66]]}, {"site": "O2", "mean": -2.66, "tensor": [[-1.77, 0, 0.1], [0, -3.93, 0], [0.52, 0, -2.28]]}], "infrared_active_frequencies_cm-1": [19, 81, 103, 124, 125, 146, 165, 244, 280, 322, 394, 433, 437, 575, 704], "permittivity_that_each_adds": [0.22, 0.89, 0.05, 2.15, 1.06, 0.92, 0.61, 3.27, 7.75, 0.47, 0.83, 0.1, 0.06, 0.28, 0.3], "other_optical_frequencies_cm-1": [264, 302, 423, 469, 560, 783], "highest_polar_longitudinal_frequency_cm-1": 776}, "ground_state": {"method": "r²SCAN+U", "program": "dft", "energy_above_hull_meV_per_atom": 57, "magnetic_order": "antiferromagnetic"}, "notes_on_the_results": {"notes": ["Perturbation theory here doesn't take r²SCAN with spin, so the electronic permittivity is HSE06's, on the same structure. The field's k-mesh was a little too coarse. So HSE06's response is corrected by half of the change that PBEsol+U shows from that mesh to a converged one, since HSE06's electronic permittivity changed by about that share in our tests. Uncorrected, the mean electronic permittivity is 5.90.", "Of the 19.0 that the ions add to the mean permittivity, 7.75 comes from the vibration at 280 cm⁻¹ (kinetic energy 79% O and 13% Ti), 3.27 from that at 244 cm⁻¹ (72% O and 21% Cu) and 2.15 from that at 124 cm⁻¹ (55% Cu and 41% Ti). The lowest vibration that adds 0.1 or more is at 19 cm⁻¹ (93% Cu), and adds 0.22. The polar vibrations' mean frequency, weighted by what each adds and taken over inverse squares, is 127 cm⁻¹.", "The lowest optical vibration's kinetic energy is 93% Cu, and the highest one's 100% O.", "The lowest frequency is too near zero to tell whether the crystal would distort, since for such a vibration a real one under 20 cm⁻¹ can't be told from an imaginary one.", "Where the gap without exact exchange is narrow or closed, as it is here, HSE06's electronic permittivity can be far off.", "The structure's symmetry forbids piezoelectricity.", "For comparison, the crystal was relaxed again and calculated wholly in PBEsol, with a U of 7 eV on Cu. Its volume there is 0.2% smaller, and its space group is C2/m. That gives a mean electronic permittivity of 6.80 and no firm static one, with the lowest vibration at 30i cm⁻¹. That relaxation, and any run in PBEsol with phonons or Berry phases, count in this record's times, but not in its values.", "The remaining notes are on the crystal's structure and ground state.", "Another structure of this formula, one from the Materials Project in space group Pnnm, lies 21 meV per atom below the crystal.", "In its magnetic order, a distortion shifts atoms by up to 0.04 Å, which is averaged out in the structure that is given.", "The crystal has moments on Cu, which has no U, and in our tests on such compounds the gap in r²SCAN+U was typically a third of HSE06's."]}, "run_times": {"this_property": ["r²SCAN+U finite-difference Γ-point phonons with their ground state (32 atoms, 120 k-points, spin-polarised): 4.4 h on 16 vCPUs (AMD EPYC).", "r²SCAN+U single point with Berry-phase polarisation, 49 runs (32 atoms, 150 k-points, spin-polarised): 8.0 to 16 min each on 16 vCPUs (AMD EPYC), summing to 9.4 h.", "HSE06 single point (32 atoms, 24 k-points, spin-polarised): 3.0 min on 16 vCPUs (AMD EPYC).", "HSE06 DFPT permittivity and Born charges with their ground state (32 atoms, 24 k-points, spin-polarised): 2.4 h on 32 vCPUs (Intel Xeon).", "PBEsol+U single point, 4 runs (32 atoms, spin-polarised): from 13 s (30 k-points) to 50 s (120 k-points) on 16 vCPUs (AMD EPYC), summing to 1.9 min.", "PBEsol+U search for the lowest filling of the orbitals (32 atoms, 8 k-points, spin-polarised, light settings): 96 s on 4 vCPUs (AMD EPYC).", "PBEsol+U single point with band energies, 6 runs (32 atoms, 120 k-points, spin-polarised): from 44 s (bands at 15 k-points) to 87 s (bands at 113 k-points) on 16 vCPUs (AMD EPYC), summing to 6.1 min.", "PBEsol+U DFPT permittivity and Born charges with their ground state (32 atoms, 24 k-points, spin-polarised): 11 min on 16 vCPUs (AMD EPYC).", "PBEsol+U DFPT permittivity and Born charges with their ground state (32 atoms, 60 k-points, 96-point k-mesh for the field's response in a reduced basis, spin-polarised): 14 min on 32 vCPUs (Intel Xeon).", "PBEsol+U relaxation (32 atoms, 30 k-points, spin-polarised, 7 steps): 31 s on 16 vCPUs (AMD EPYC).", "PBEsol+U DFPT Γ-point phonons, permittivity and Born charges with their ground state (32 atoms, 48 k-points, 96-point k-mesh for the field's response in a reduced basis, spin-polarised): 2.4 h on 32 vCPUs (AMD EPYC).", "Together these used 388 vCPU-hours."]}}